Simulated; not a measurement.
{"formula": "HfCo6Ga5", "space_group": "Cmmm", "property": "altermagnetism and spin splitting", "method": {"name": "r²SCAN", "program": "dft", "known_error": "Its classing of a given order agreed with a second analysis for all 137 antiferromagnets in our tests, so it is as sure as the calculated order and structure."}, "notes": ["The values leave out spin–orbit coupling.", "The remaining notes are on the crystal's structure and ground state.", "r²SCAN puts the magnetic metals Cr, Fe and Co too low in energy beside many of their compounds, so one that has been made can seem unstable, most of all where that element is among its competing phases.", "r²SCAN can give a metal moments that are too large, or that the real one lacks, and can choose the wrong order."], "values": {"is_altermagnet": false, "largest_spin_moment_within_a_sphere_μB": 0.91}, "structure": {"cell": {"a": 4.155, "b": 12.476, "c": 5.714}, "sites": [["Hf", "2a", 0, 0, 0], ["Co", "4l", 0, 0.5, 0.2647], ["Co", "8n", 0, 0.1707, 0.2562], ["Ga", "2d", 0, 0, 0.5], ["Ga", "4i", 0, 0.3345, 0], ["Ga", "4j", 0, 0.3344, 0.5]], "relaxed_in": "r²SCAN", "starting_structure": "a calculated one from the Alexandria database"}, "ground_state": {"method": "r²SCAN", "program": "dft", "energy_above_hull_meV_per_atom": 22, "magnetic_order": "antiferromagnetic"}, "notes_on_the_results": {"notes": ["In the calculated order, spins are opposed in all of the Co1–Co1 pairs at 2.69 Å and in all of the Co2–Co2 pairs at 2.79 Å. An element's sites are numbered as they come in the structure. The real crystal's pattern can be another.", "It isn't an altermagnet, since an inversion takes one spin's atoms to the other's, which makes the two spins' bands the same at every k-point. None of the orders that were searched is one."]}}